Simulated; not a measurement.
{"formula": "Y4CNSe2", "space_group": "P2/m", "property": "plasma frequency and Fermi velocity", "method": {"name": "r²SCAN", "program": "The DFT code and BoltzTraP2 26.3.1", "known_error": "In our tests on 28 metals, its plasma frequencies missed the measured ones by 13% in the median and were mostly too high, most of all in the magnets Fe and FeSn, at 1.7 and 2.6 times the measured."}, "notes": ["BoltzTraP2 interpolated the bands from 365 irreducible k-points. The sums over the Fermi surface are at 300 K, without spin–orbit coupling. The plasma frequency is Drude's, unscreened. All electrons are taken to have one mean free path λ, which isn't calculated. Correlations that make electrons heavier are left out."], "values": {"plasma_frequency_eV": 3.62, "rms_fermi_velocity_1e5_m_per_s": 6.15, "resistivity_times_mean_free_path_1e-16_ohm_m2": 24.1, "lowest_plasma_frequency_eV": 2.93, "highest_plasma_frequency_eV": 3.98, "resistivity_times_mean_free_path_along_best_axis_1e-16_ohm_m2": 20.7, "resistivity_times_mean_free_path_along_worst_axis_1e-16_ohm_m2": 33.3}, "structure": {"cell": {"a": 6.435, "b": 3.722, "c": 6.855, "beta": 108.31}, "sites": [["Y", "2m", 0.2651, 0, 0.799], ["Y", "2n", 0.2341, 0.5, 0.2036], ["C", "1a", 0, 0, 0], ["N", "1e", 0.5, 0.5, 0], ["Se", "1f", 0, 0.5, 0.5], ["Se", "1g", 0.5, 0, 0.5]], "relaxed_in": "r²SCAN", "starting_structure": "a calculated one from the Alexandria database"}, "ground_state": {"method": "r²SCAN", "program": "dft", "energy_above_hull_meV_per_atom": 29, "magnetic_order": "none"}, "notes_on_the_results": {"notes": ["The plasma frequency is 3.98 eV along b, 3.86 along a and 2.93 normal to the ab plane, with a root mean square of 3.62. On their own k-mesh, these sums have 0.26 states per eV and atom at the Fermi level.", "The resistivity times λ is 20.7 × 10⁻¹⁶ Ω m² along b, 21.6 at 2° from a and 33.3 at 2° from the normal to the ab plane, with a harmonic mean of 24.1."]}, "run_times": {"this_property": ["r²SCAN single point with band energies, 3 runs (8 atoms, 300 k-points): from 8 s (bands at 144 k-points) to 13 s (bands at 320 k-points) on 16 vCPUs (AMD EPYC), summing to 30 s.", "BoltzTraP2, band interpolation and Boltzmann transport, 2 runs (8 atoms, 2 bands): 3 s (144 irreducible k-points) and 3 s (365 irreducible k-points) on 4 vCPUs (AMD EPYC).", "Together these used 8.4 vCPU-minutes."]}}